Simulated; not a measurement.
{"formula": "Nb2PdPt9", "space_group": "P4/mmm", "property": "Bader charges", "method": {"name": "r²SCAN, with Bader's analysis of the density", "program": "our DFT code", "known_error": "In our tests on over 100 crystals, our DFT code's and VASP's mean charges of an element differed by 0.01 e in the median, and by about 0.3 e at most, in perchlorates, where our DFT code's match a calculation with all the electrons."}, "notes": ["Sites are numbered by element in the order of the structure's list, and are given only where an element's atoms differ by 0.05 e or more.", "A Bader charge is not an oxidation state: in a salt it's usually smaller, and in an alloy it also counts how the atoms share the space.", "Our own script averages the atoms' charges, and gives any maximum of the density on a bond between two like atoms of a non-metal or metalloid to those atoms.", "Electrons between the atoms, as in an electride, count as an atom's unless the density has a maximum there.", "The values leave out spin–orbit coupling."], "structure": {"cell": {"a": 3.964, "c": 11.848}, "sites": [["Nb", "2g", 0, 0, 0.3244], ["Pd", "1a", 0, 0, 0], ["Pt", "1c", 0.5, 0.5, 0], ["Pt", "2e", 0, 0.5, 0.5], ["Pt", "2h", 0.5, 0.5, 0.3366], ["Pt", "4i", 0, 0.5, 0.1717]], "relaxed_in": "r²SCAN", "starting_structure": "a calculated one from the Alexandria database"}, "values": {"mean_charges_e": {"Nb": 1.74, "Pd": 0.08, "Pt": -0.4}, "charges_of_unlike_sites_e": {"Pt1": -0.14, "Pt2": -0.51, "Pt3": -0.51, "Pt4": -0.34}, "mean_basin_volumes_Å3": {"Nb": 11.4, "Pd": 14.3, "Pt": 16.5}}, "ground_state": {"method": "r²SCAN", "program": "our DFT code", "energy_above_hull_meV_per_atom": 6, "magnetic_order": "none"}, "run_times": {"this_property": ["Our DFT code, r²SCAN single point with Bader charges (12 atoms, 486 k-points): 32 s on 4 vCPUs (AMD EPYC)."]}}